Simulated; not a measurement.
{"molecule": "WOCl2", "what": "How dichlorooxotungsten ionises, takes up an electron and breaks into ions, in the gas", "formula": "Cl2OW", "about": "Each species is calculated as one molecule in vacuum, in its lowest form found. Molecules are chosen to fill series, and some have never been made.", "series": ["The ions of MOCl2, in the gas", "The ions of W(O)X2, in the gas", "The ions of WOₙCl2, in the gas", "The ions of WOClₙ, in the gas", "Ions by the loss of O from MOCl2, in the gas", "Ions by the loss of O from W(O)X2, in the gas", "Ions by the loss of O from WOClₙ, in the gas", "Ions by the loss of Cl from MOCl2, in the gas", "Ions by the loss of X from W(O)X2, in the gas", "Ions by the loss of Cl from WOₙCl2, in the gas", "Ions by the loss of Cl from WOClₙ, in the gas"], "method": {"program": "PySCF 2.15.1, with density fitting. Our own code converges most of its orbitals, by direct minimisation, moves the atoms, and does some of its sums in a faster order.", "structures": "Relaxed in ωB97X-D3(BJ) and def2-TZVP (def2-SVP on C and H past 12 atoms), with core potentials beyond Kr, and with diffuse s and p functions for an anion. Differences of its forces gave the harmonic vibrations. Hirshfeld's charges and spins rest on spherical, spin-restricted Hartree–Fock atoms in their ground configurations, with fractional fillings.", "search": "A neutral's shapes, conformers and spins were searched with the learned potential OrbMol-v2, and then with DFT. Each ion was relaxed in its likely spins, first in def2-SVP, from the neutral's structure, from forms that the potential proposed and, with up to 8 atoms, from stretched and bent ones. It's the lowest form that any start reached, even if its bonds changed. Other isomers weren't searched for, and may lie lower.", "energies": "Differences of single points on those structures, with all electrons and scalar relativity (X2C), in x2c-TZVPPall with diffuse s, p and d functions (on H, x2c-TZVPall with a diffuse s). Each electronic state is the lowest found in ωB97X-D3(BJ), and the other methods start from it. Open shells are unrestricted, and so is a singlet where that was found to lower it. The main method is ωB97M-V, whose VV10 term is added after convergence, and B2GP-PLYP is a double hybrid. Each species has the spin that is lowest in ωB97M-V, unless all three other functionals put another lower. PBE0, and r²SCAN more so, tend to spread a hole or an extra electron too widely, which makes such ions too stable. An anion counts only if it holds its electron, in ωB97M-V and at its own structure, since the energy of one that doesn't depends on the basis.", "CCSD(T)": "On BHandHLYP's determinant of the same state, in x2c-QZVPPall with diffuse s to f functions (on H, x2c-TZVPPall with diffuse s and p). The empty orbitals are cut to the natural ones with fillings over about 10⁻⁴, and MP2 adds the rest. The valence is correlated, with the outer core of groups 1 to 12 and the filled d shell of groups 13 and 14. It isn't extrapolated to a complete basis.", "shared_terms": "Every method's value includes the same spin–orbit shift, from two-component X2C with Boettger's screening, in a split-valence basis, with 30% exact and 70% non-collinear Slater exchange, whose spin part is scaled where a transition metal's spin would otherwise change. In tests that scaling itself lowered a state by up to 0.14 eV (2% of an ionisation energy), and which states had it isn't recorded. The shift can also miss much of a degenerate level's lowering, which matters most in small radicals of heavy metals. Adiabatic values and thresholds are for 0 K, with the same unscaled zero-point energies. Vertical ones have none. An affinity is positive where the anion lies below the neutral.", "neutrals_whose_search_was_refined_in_PBE0-D3(BJ)_in_dft": ["WOCl2", "WCl2"]}, "checks_against_measurements": ["On 24 measured vertical ionisation energies of transition metals' compounds (d⁰ and d¹⁰ halides and oxides, metallocenes and two carbonyls), ωB97M-V is off by a mean of 0.22 eV (2.3%), which passes the limit of 5% that was set beforehand, as do its trends. It had no case like this one, so this counts as unchecked.", "On 23 measured adiabatic ionisation energies of transition metals' compounds (small oxides, carbonyls, Cp compounds and three monofluorides), ωB97M-V is off by a mean of 0.22 eV (2.9%), which passes the limit of 5% that was set beforehand, as do its trends. It had no case like this one, so this counts as unchecked.", "On 36 measured adiabatic electron affinities of transition metals' compounds (mostly oxides and carbonyls, with only two halides), ωB97M-V is off by a mean of 0.20 eV (9.8%), which passes the limit of 12% that was set beforehand, as do its trends. It had no case like this one, so this counts as unchecked.", "On 14 measured vertical detachment energies (two thirds of them of metal halides' closed-shell anions), ωB97M-V is off by a mean of 0.13 eV (2.7%), but that is too few to judge. It gave no value for 1 more. Its mean signed error is -2.0%, and its largest is 0.22 eV. Its differences between related molecules are 17% off, and 5 of the 5 that are clearly not zero have the right sign. The other methods' mean errors are PBE0-D3(BJ) 11.1% on 14, r²SCAN-D4 15.0% on 14, B2GP-PLYP-D3(BJ) 5.4% on 14, CCSD(T) 1.2% on 14.", "On 16 measured thresholds of dissociative ionisation (of halomethanes, three hydrides and three carbonyls), ωB97M-V is off by a mean of 0.25 eV (2.1%), which passes the limit of 3% that was set beforehand, as do its trends. It had no case like this one, so this counts as unchecked.", "Vertical affinities and the other thresholds have no check of their own."], "check_of_the_search": "120 of these molecules, of up to 25 atoms, were drawn at random and calculated again from other starts, with twice the search. Of 63 main-group ones, 59 kept their ionisation energies and adiabatic affinity within 0.05 eV (about 0.5% of an ionisation energy), and in 1 a value changed by over 0.2 eV or only one search found the ion. Of 57 with a transition metal, 54 kept their ionisation energies and adiabatic affinity within 0.05 eV (about 0.5% of an ionisation energy), and in none a value changed by over 0.2 eV or only one search found the ion.", "check_in_a_second_code": "Psi4 1.11 repeated ωB97M-V's single points for 56 small molecules drawn at random, from its own first guess and with no search for the electronic state. Of 99 adiabatic ionisation energies and affinities, 88 agree within 0.02 eV (about 0.2% of an ionisation energy, or 1% of an affinity), and 9 differ by over 0.1 eV. In 8 of those Psi4's total energies are the higher, as they would be if it stopped in a higher state. The median difference is 0.3 meV. ", "doubts": ["Some of these results are doubtful; see the notes after them."], "ionisation": {"vertical_ionisation_energy": {"eV": {"ωB97M-V": 9.09, "PBE0-D3(BJ)": 9.02, "r²SCAN-D4": 8.81, "B2GP-PLYP-D3(BJ)": 8.82, "CCSD(T)": 8.91}, "agreement": "They agree on its sign, and span 0.28 eV (3% of ωB97M-V's).", "of_which_eV": {"spin–orbit": 0.04}}, "adiabatic_ionisation_energy": {"eV": {"ωB97M-V": 8.79, "PBE0-D3(BJ)": 8.71, "r²SCAN-D4": 8.54, "B2GP-PLYP-D3(BJ)": 8.56, "CCSD(T)": 8.69}, "agreement": "They agree on its sign, and span 0.25 eV (3% of ωB97M-V's).", "of_which_eV": {"zero-point": 0.02, "spin–orbit": 0.02}}, "the_ion's_relaxation_from_the_neutral's_structure_in_ωB97M-V_eV": -0.3, "the_orbital_that_is_emptied_in_ωB97M-V": {"percent_on": {"W 5d": 70, "Cl 3p": 27}, "rms_radius_Å": 1.6, "without_that_electron_it_is_a": "doublet"}}, "attachment": {"vertical_electron_affinity": {"eV": {"ωB97M-V": 1.96, "PBE0-D3(BJ)": 1.81, "r²SCAN-D4": 1.78, "B2GP-PLYP-D3(BJ)": 1.92, "CCSD(T)": 1.97}, "agreement": "They agree on its sign, and span 0.19 eV (10% of ωB97M-V's).", "of_which_eV": {"spin–orbit": -0.02}}, "adiabatic_electron_affinity": {"eV": {"ωB97M-V": 2.02, "PBE0-D3(BJ)": 1.84, "r²SCAN-D4": 1.82, "B2GP-PLYP-D3(BJ)": 1.98, "CCSD(T)": 2.05}, "agreement": "They agree on its sign, and span 0.23 eV (11% of ωB97M-V's).", "of_which_eV": {"zero-point": 0.01, "spin–orbit": -0.01}}, "anion's_vertical_detachment_energy": {"eV": {"ωB97M-V": 2.1, "PBE0-D3(BJ)": 1.93, "r²SCAN-D4": 1.9, "B2GP-PLYP-D3(BJ)": 2.04, "CCSD(T)": 2.09}, "agreement": "They agree on its sign, and span 0.20 eV (10% of ωB97M-V's).", "of_which_eV": {"spin–orbit": -0.01}}, "the_ion's_relaxation_from_the_neutral's_structure_in_ωB97M-V_eV": -0.05, "the_extra_electron's_orbital_in_the_relaxed_anion_in_ωB97M-V": {"percent_on": {"W 5d": 66, "W 6s": 32}, "rms_radius_Å": 1.6, "without_that_electron_it_is_a": "triplet"}}, "breaking": {"a_threshold_is": "The least energy that an electron has to bring, for two parts at rest in their lowest forms. An ion can appear later than that, since no barrier or rate of breaking is calculated, and attachment happens only at the molecule's resonances, which aren't calculated either. A negative threshold means that the step gives out energy. To break a bond into neutrals or an ion pair, an electron usually has to excite the molecule first, which can take several eV more than the energy given. Only the breaks that are listed were calculated, and another, such as one within a ligand or the loss of H2 or HX, may need less.", "breaks": [{"parts": [{"species": "WCl2", "name": "tungsten dichloride", "spins": {"WCl2": "quintet", "WCl2⁺": "quartet", "WCl2⁻": "quartet"}, "in_ωB97M-V_eV": {"adiabatic ionisation energy": 8.04, "adiabatic electron affinity": 2.15}}, {"species": "O", "name": "oxygen atom", "spins": {"O": "triplet", "O⁺": "quartet", "O⁻": "doublet"}, "in_ωB97M-V_eV": {"adiabatic ionisation energy": 13.79, "adiabatic electron affinity": 1.47}}], "thresholds": [{"bond dissociation energy at 0 K": "WOCl2 → WCl2 + O", "eV": {"ωB97M-V": 7.58, "PBE0-D3(BJ)": 7.49, "r²SCAN-D4": 7.83, "B2GP-PLYP-D3(BJ)": 7.9, "CCSD(T)": 7.72}, "agreement": "They agree on its sign, and span 0.41 eV (5% of ωB97M-V's).", "of_which_eV": {"zero-point": -0.09, "spin–orbit": 0.06}}, {"dissociative ionisation": "e⁻ + WOCl2 → WCl2⁺ + O + 2 e⁻", "eV": {"ωB97M-V": 15.62, "PBE0-D3(BJ)": 15.51, "r²SCAN-D4": 15.75, "B2GP-PLYP-D3(BJ)": 15.81, "CCSD(T)": 15.7}, "agreement": "They agree on its sign, and span 0.30 eV (2% of ωB97M-V's).", "of_which_eV": {"zero-point": -0.08, "spin–orbit": 0.05}, "dissociation_energy_of_WOCl2⁺_into_these_in_ωB97M-V_eV": 6.82}, {"dissociative ionisation": "e⁻ + WOCl2 → WCl2 + O⁺ + 2 e⁻", "eV": {"ωB97M-V": 21.36, "PBE0-D3(BJ)": 21.32, "r²SCAN-D4": 21.52, "B2GP-PLYP-D3(BJ)": 21.55, "CCSD(T)": 21.22}, "agreement": "They agree on its sign, and span 0.33 eV (2% of ωB97M-V's).", "of_which_eV": {"zero-point": -0.09, "spin–orbit": 0.06}, "dissociation_energy_of_WOCl2⁺_into_these_in_ωB97M-V_eV": 12.57}, {"dissociative attachment": "e⁻ + WOCl2 → WCl2⁻ + O", "eV": {"ωB97M-V": 5.43, "PBE0-D3(BJ)": 5.71, "r²SCAN-D4": 6.19, "B2GP-PLYP-D3(BJ)": 5.87, "CCSD(T)": 5.65}, "agreement": "They agree on its sign, and span 0.76 eV (14% of ωB97M-V's).", "of_which_eV": {"zero-point": -0.09, "spin–orbit": -0.16}, "dissociation_energy_of_WOCl2⁻_into_these_in_ωB97M-V_eV": 7.45}, {"dissociative attachment": "e⁻ + WOCl2 → WCl2 + O⁻", "eV": {"ωB97M-V": 6.11, "PBE0-D3(BJ)": 6.12, "r²SCAN-D4": 6.34, "B2GP-PLYP-D3(BJ)": 6.52, "CCSD(T)": 6.32}, "agreement": "They agree on its sign, and span 0.41 eV (7% of ωB97M-V's).", "of_which_eV": {"zero-point": -0.09, "spin–orbit": 0.06}, "dissociation_energy_of_WOCl2⁻_into_these_in_ωB97M-V_eV": 8.13}, {"ion pair": "e⁻ + WOCl2 → WCl2⁺ + O⁻ + e⁻", "eV": {"ωB97M-V": 14.15, "PBE0-D3(BJ)": 14.14, "r²SCAN-D4": 14.26, "B2GP-PLYP-D3(BJ)": 14.44, "CCSD(T)": 14.3}, "agreement": "They agree on its sign, and span 0.30 eV (2% of ωB97M-V's).", "of_which_eV": {"zero-point": -0.08, "spin–orbit": 0.05}}]}, {"parts": [{"species": "WOCl", "name": "chlorooxotungsten", "spins": {"WOCl": "quartet", "WOCl⁺": "triplet", "WOCl⁻": "triplet"}, "in_ωB97M-V_eV": {"adiabatic ionisation energy": 8.53, "adiabatic electron affinity": 1.97}}, {"species": "Cl", "name": "chlorine atom", "spins": {"Cl": "doublet", "Cl⁺": "triplet", "Cl⁻": "singlet"}, "in_ωB97M-V_eV": {"adiabatic ionisation energy": 12.99, "adiabatic electron affinity": 3.59}}], "thresholds": [{"bond dissociation energy at 0 K": "WOCl2 → WOCl + Cl", "eV": {"ωB97M-V": 4.68, "PBE0-D3(BJ)": 4.64, "r²SCAN-D4": 4.73, "B2GP-PLYP-D3(BJ)": 4.71, "CCSD(T)": 4.58}, "agreement": "They agree on its sign, and span 0.15 eV (3% of ωB97M-V's).", "of_which_eV": {"zero-point": -0.05, "spin–orbit": 0.0}}, {"dissociative ionisation": "e⁻ + WOCl2 → WOCl⁺ + Cl + 2 e⁻", "eV": {"ωB97M-V": 13.21, "PBE0-D3(BJ)": 13.17, "r²SCAN-D4": 13.2, "B2GP-PLYP-D3(BJ)": 13.11, "CCSD(T)": 13.1}, "agreement": "They agree on its sign, and span 0.11 eV (1% of ωB97M-V's).", "of_which_eV": {"zero-point": -0.03, "spin–orbit": -0.03}, "dissociation_energy_of_WOCl2⁺_into_these_in_ωB97M-V_eV": 4.42}, {"dissociative ionisation": "e⁻ + WOCl2 → WOCl + Cl⁺ + 2 e⁻", "eV": {"ωB97M-V": 17.67, "PBE0-D3(BJ)": 17.62, "r²SCAN-D4": 17.76, "B2GP-PLYP-D3(BJ)": 17.6, "CCSD(T)": 17.48}, "agreement": "They agree on its sign, and span 0.28 eV (2% of ωB97M-V's).", "of_which_eV": {"zero-point": -0.05, "spin–orbit": 0.02}, "dissociation_energy_of_WOCl2⁺_into_these_in_ωB97M-V_eV": 8.88}, {"dissociative attachment": "e⁻ + WOCl2 → WOCl⁻ + Cl", "eV": {"ωB97M-V": 2.71, "PBE0-D3(BJ)": 2.99, "r²SCAN-D4": 3.23, "B2GP-PLYP-D3(BJ)": 2.85, "CCSD(T)": 2.68}, "agreement": "They agree on its sign, and span 0.55 eV (20% of ωB97M-V's).", "of_which_eV": {"zero-point": -0.06, "spin–orbit": -0.03}, "dissociation_energy_of_WOCl2⁻_into_these_in_ωB97M-V_eV": 4.73}, {"dissociative attachment": "e⁻ + WOCl2 → WOCl + Cl⁻", "eV": {"ωB97M-V": 1.1, "PBE0-D3(BJ)": 1.12, "r²SCAN-D4": 1.16, "B2GP-PLYP-D3(BJ)": 1.2, "CCSD(T)": 1.06}, "agreement": "They agree on its sign, and span 0.14 eV (13% of ωB97M-V's).", "of_which_eV": {"zero-point": -0.05, "spin–orbit": 0.04}, "dissociation_energy_of_WOCl2⁻_into_these_in_ωB97M-V_eV": 3.11}, {"ion pair": "e⁻ + WOCl2 → WOCl⁺ + Cl⁻ + e⁻", "eV": {"ωB97M-V": 9.63, "PBE0-D3(BJ)": 9.65, "r²SCAN-D4": 9.63, "B2GP-PLYP-D3(BJ)": 9.6, "CCSD(T)": 9.58}, "agreement": "They agree on its sign, and span 0.07 eV (1% of ωB97M-V's).", "of_which_eV": {"zero-point": -0.03, "spin–orbit": 0.01}}]}], "notes": ["In ωB97M-V the lowest dissociative ionisation here is e⁻ + WOCl2 → WOCl⁺ + Cl + 2 e⁻, at 13.21 eV. It's the lowest in the other methods too.", "In ωB97M-V the lowest dissociative attachment here is e⁻ + WOCl2 → WOCl + Cl⁻, at 1.10 eV. It's the lowest in the other methods too."]}, "structures": [{"species": "WOCl2", "spin": "triplet", "⟨S²⟩_in_ωB97M-V": 2.01, "spins_relaxed": ["singlet", "triplet"], "electronic_energies_of_other_low_spins_over_this_one_eV": {"singlet": {"ωB97M-V": 0.02, "PBE0-D3(BJ)": 0.13, "r²SCAN-D4": 0.01, "B2GP-PLYP-D3(BJ)": 0.04, "note": "This is a mixture of spins (⟨S²⟩ is 0.55 in ωB97M-V), so the pure singlet's gap may differ much."}}, "in_ωB97X-D3(BJ)": {"parts": [{"part": "W", "count": 1, "Hirshfeld_charge_e": 0.61, "Hirshfeld_spin": 1.85}, {"part": "O", "count": 1, "distances_Å": {"W–O": 1.673}, "Hirshfeld_charge_e": -0.29, "Hirshfeld_spin": -0.04}, {"part": "Cl", "count": 2, "distances_Å": {"W–Cl": 2.274}, "Hirshfeld_charge_e": -0.16, "Hirshfeld_spin": 0.1}], "angles_degrees": {"Cl–W–Cl": [122], "Cl–W–O": [119]}, "zero_point_energy_eV": 0.143, "harmonic_wavenumbers_cm⁻¹": "102 106 190 403 420 1085", "atoms_Å": "W 0.000 0.000 0.000; O 0.378 -1.627 0.094; Cl -2.067 0.617 -0.720; Cl 1.562 1.537 0.607"}}, {"species": "WOCl2⁺", "spin": "doublet", "⟨S²⟩_in_ωB97M-V": 0.75, "spins_relaxed": ["doublet", "quartet"], "starts_relaxed": {"by the learned potential": 24, "by DFT": 9}, "in_ωB97X-D3(BJ)": {"parts": [{"part": "W", "count": 1, "Hirshfeld_charge_e": 0.95, "Hirshfeld_spin": 0.97}, {"part": "O", "count": 1, "distances_Å": {"W–O": 1.65}, "Hirshfeld_charge_e": -0.16, "Hirshfeld_spin": -0.02}, {"part": "Cl", "count": 2, "distances_Å": {"W–Cl": 2.179}, "Hirshfeld_charge_e": 0.1, "Hirshfeld_spin": 0.02}], "angles_degrees": {"Cl–W–Cl": [123], "Cl–W–O": [112]}, "zero_point_energy_eV": 0.161, "harmonic_wavenumbers_cm⁻¹": "79 137 251 477 505 1141", "atoms_Å": "W 0.000 0.000 0.000; O 0.499 -1.540 -0.320; Cl -1.842 0.498 -1.054; Cl 1.677 1.377 0.198"}}, {"species": "WOCl2⁻", "spin": "doublet", "⟨S²⟩_in_ωB97M-V": 0.76, "spins_relaxed": ["doublet", "quartet"], "starts_relaxed": {"by the learned potential": 40, "by DFT": 16}, "in_ωB97X-D3(BJ)": {"parts": [{"part": "W", "count": 1, "Hirshfeld_charge_e": 0.05, "Hirshfeld_spin": 0.89}, {"part": "O", "count": 1, "distances_Å": {"W–O": 1.689}, "Hirshfeld_charge_e": -0.4, "Hirshfeld_spin": -0.02}, {"part": "Cl", "count": 2, "distances_Å": {"W–Cl": 2.326}, "Hirshfeld_charge_e": -0.32, "Hirshfeld_spin": 0.07}], "angles_degrees": {"Cl–W–Cl": [127], "Cl–W–O": [117]}, "zero_point_energy_eV": 0.133, "harmonic_wavenumbers_cm⁻¹": "88 134 186 345 359 1041", "atoms_Å": "W 0.000 0.000 0.000; O 0.471 -1.615 -0.149; Cl -2.188 0.510 -0.600; Cl 1.609 1.485 0.784"}}], "notes_on_the_results": {"doubts": ["CCSD(T) is unsure, since its triples move it by 0.67 eV for e⁻ + WOCl2 → WCl2 + O⁺ + 2 e⁻ (and over 0.6 eV for 1 more threshold).", "The singlet of WOCl2 lies too close to its triplet to be sure of its spin.", "The triplet of WCl2 lies too close to its quintet to be sure of its spin.", "The methods disagree on the spin of WCl2⁻: the sextet is lower in PBE0-D3(BJ) and r²SCAN-D4, by up to 0.41 eV. The relaxed WCl2⁻ is taken as the quartet in every method.", "The methods disagree on the spin of WOCl⁻: the singlet is lower in r²SCAN-D4, by up to 0.07 eV. The relaxed WOCl⁻ is taken as the triplet in every method."]}, "run_times": ["ωB97X-D3(BJ) relaxations of a neutral species, with its vibrations, and its single points in four functionals and with spin–orbit coupling, and its ions at that structure, its Hartree–Fock orbitals and its dipole in small fields, in PySCF, 5 runs (1 to 4 atoms): 20 to 1,065 s each on 4 vCPUs (AMD EPYC).", "CCSD(T) in a quadruple-zeta basis, in PySCF, 6 runs (4 atoms): 414 to 772 s each on 16 vCPUs (AMD EPYC, Intel Xeon).", "search over the ions' shapes, conformers and spins, with the learned potential OrbMol-v2, 3 runs (3 to 4 atoms): 25 to 32 s each on 4 vCPUs (AMD EPYC).", "ωB97X-D3(BJ) relaxations of a cation, with its vibrations, and its single points in four functionals and with spin–orbit coupling, in PySCF, 5 runs (1 to 4 atoms): 7 to 815 s each on 4 vCPUs (AMD EPYC, Intel Xeon).", "ωB97X-D3(BJ) relaxations of an anion, with its vibrations, and its single points in four functionals and with spin–orbit coupling, in PySCF, 5 runs (1 to 4 atoms): 10 to 820 s each on 4 vCPUs (AMD EPYC).", "CCSD(T) in a quadruple-zeta basis, in PySCF, 12 runs (3 atoms): 132 to 472 s each on 8 vCPUs (AMD EPYC, Intel Xeon).", "CCSD(T) in a quadruple-zeta basis, in PySCF, 6 runs (1 atoms): 5 to 10 s each on 4 vCPUs (AMD EPYC).", "search over shapes, conformers and spins, with the learned potential OrbMol-v2 (3 atoms): 11 s on 4 vCPUs (Intel Xeon)."]}